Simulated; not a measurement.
{"formula": "Ni5Si3", "space_group": "Cmmm", "property": "Bader charges", "method": {"name": "r²SCAN, with Bader's analysis of the density", "program": "our DFT code", "known_error": "In our tests on over 100 crystals, our DFT code's and VASP's mean charges of an element differed by 0.01 e in the median, and by about 0.3 e at most, in perchlorates, where our DFT code's match a calculation with all the electrons."}, "notes": ["Sites are numbered by element in the order of the structure's list, and are given only where an element's atoms differ by 0.05 e or more.", "A Bader charge is not an oxidation state: in a salt it's usually smaller, and in an alloy it also counts how the atoms share the space.", "Our own script averages the atoms' charges, and gives any maximum of the density on a bond between two like atoms of a non-metal or metalloid to those atoms.", "Electrons between the atoms, as in an electride, count as an atom's unless the density has a maximum there."], "caution": "The crystal's structure or ground state is in some doubt; see the notes after the results.", "structure": {"cell": {"a": 6.326, "b": 7.34, "c": 3.676}, "sites": [["Ni", "2a", 0, 0, 0], ["Ni", "4e", 0.25, 0.25, 0], ["Ni", "4h", 0.2965, 0, 0.5], ["Si", "2b", 0.5, 0, 0], ["Si", "4j", 0, 0.2081, 0.5]], "relaxed_in": "r²SCAN", "starting_structure": "a calculated one from the Alexandria database"}, "values": {"mean_charges_e": {"Ni": -0.29, "Si": 0.49}, "charges_of_unlike_sites_e": {"Ni1": -0.16, "Ni2": -0.24, "Ni3": -0.41, "Si1": 0.66, "Si2": 0.4}, "mean_basin_volumes_Å3": {"Ni": 10.7, "Si": 10.7}}, "ground_state": {"method": "r²SCAN", "program": "our DFT code", "energy_above_hull_meV_per_atom": 57, "magnetic_order": "none"}, "notes_on_the_results": {"notes": ["The remaining notes are on the crystal's structure and ground state.", "Another structure of this formula, one built by analogy with a form of Ni₅Ge₃, in space group C2/c, lies 29 meV per atom below the crystal."]}, "run_times": {"this_property": ["Our DFT code, r²SCAN single point with Bader charges (8 atoms, 1,000 k-points): 41 s on 4 vCPUs (AMD EPYC)."]}}